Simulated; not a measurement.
{"title": "Diffusion of Ga through OsAl, by Al vacancies", "series": ["Ga in intermetallic compounds, on a host atom's site", "Guests in OsAl, on the Al site"], "method": "Plane-wave PAW DFT in our DFT code, in a neutral periodic cell of the ideal crystal, of fixed size, at 0 K, with no zero-point energy or spin–orbit coupling. The learned potentials PET-MAD-S 1.6 and PET-OMat-S 1.0 proposed starting structures, and give none of the values. r²SCAN relaxed them with quicker settings: a 2×2×2 k-mesh, a smearing of 0.2 eV, coarser grids, larger cores for a host's late metals, and plane waves that fade out around 390 eV. r²SCAN's energies are single points at those structures, on a 5×5×5 mesh (interpolated from a coarser one) with that cutoff at 570 eV and a search for lower electronic and magnetic states, and are extrapolated from a smearing of 0.1 eV to none. PBEsol, RPBE and optB86b-vdW gave single points on the coarse mesh, with spin only where r²SCAN has moments and with those structures stretched to each one's own lattice, and take r²SCAN's correction for the mesh.", "search": "As the barrier was high, each potential led a search of its own. In the one that is kept, the potential found 15 forms and tried 111 paths between them. Over both, r²SCAN made 37 relaxations, screened the saddles that could matter by single points, and made 9 climbing-image elastic bands, from bent starts. No saddle's vibrations were calculated. The search allows one vacancy, within 5.4 Å of the guest, and at most one host atom on a wrong site, so it leaves out clusters of vacancies. This is diffusion through the perfect lattice, while in a real film grain boundaries are often much faster.", "definitions": "The migration barrier is the highest saddle of the lowest path found on which the guest can travel without end, over the defect's lowest form. The pair has to travel as a whole, so the vacancy must also get round the guest, or leave it and come back. A binding energy is positive where the two attract. The activation energies are the highest saddle over the lone guest on its site, with and without the cost of making the vacancy, and hold at low temperature while few guests are paired. But where a vacancy costs less than the binding energy, most guests on these sites are paired in equilibrium, so the one with equilibrium vacancies counts from the pair, and equals the migration barrier. Clusters aren't allowed for. A guest that prefers another sort of site has to pay that difference too. A removed host atom goes to a reservoir at either of two limits. Each is where the host meets that pure element (hexagonal close-packed Os; face-centred cubic Al) or, if that comes first, where the other element's vacancies cost nothing. Each method has its own limits, which are named as in r²SCAN. These are outer bounds, which ignore antisites, the host's other compounds and any that the guest would form. A relaxation volume is by how much the defect would swell a free crystal, and directions are on the conventional cell's three axes.", "known_errors": "Against measurements, the main method's activation energies with equilibrium vacancies, taken at a pure element's chemical potential or midway between the two and not at these records' narrower limits, were 51% off on average (2.25 eV, and at worst 101% too high, for Mo in MoSi₂) for 10 cases in TiC, ZrC, NbC, NiAl, MoSi₂, TiSi₂, CoSi₂ and TiN, and 9 were too high. That misses our mark for the values. The other functionals erred alike. The cell's size and the search's limits explain a part. The rest, which wasn't tested, is probably that real samples are off stoichiometry, and diffuse by clusters of defects or along boundaries. So diffusion in a real film may be many decades faster. The barrier wasn't checked apart from the other terms. In tests, a final mesh 1.6 times as dense moved 9 barriers by 0.01 eV on average (0.4% of their size, and 0.03 eV at most), and 21 vacancies' formation energies by 0.03 eV on average (1.4% of their size, and 0.13 eV at most). Cells of twice the size moved 14 barriers by 0.09 eV on average (3.0% of their size, and 0.39 eV at most), and 12 vacancies' formation energies by 0.07 eV on average (2.3% of their size, and 0.29 eV at most). VASP in our DFT code's place moved 7 barriers by 0.01 eV on average (0.3% of their size, and 0.02 eV at most), and 4 vacancies' formation energies by 0.01 eV on average (0.3% of their size, and 0.02 eV at most). The search can miss a lower path or form. Of 53 routes that a test searched again, twice as hard and with other potentials, 4 ended with a saddle or a resting form over 0.1 eV lower, and 2 with one that much higher, by up to 23% of the barrier. Binding energies are less sure in proportion. The denser mesh moved 7 of them by 0.03 eV on average (9% of their size, and 0.06 eV at most), and the larger cells moved 10 by 0.04 eV (10%, and 0.14 eV at most).", "doubts": ["Some of these results are doubtful; see the notes after them."], "host": {"name": "OsAl", "structure": "CsCl type", "space_group": "Pm-3m (221)", "r²SCAN lattice constants, Å": [2.998, 2.998, 2.998], "r²SCAN bulk modulus, GPa": 253, "supercell": "108 sites, at least 12.72 Å from their images", "formation energy, eV per atom": {"r²SCAN": -0.44, "PBEsol": -0.35, "RPBE": -0.36, "optB86b-vdW": -0.37}, "r²SCAN mean Bader charges, e": {"Os": -2.29, "Al": 2.29}, "r²SCAN chemical potentials, in eV from the pure elements'": {"Os-rich": {"Os": 0.0, "Al": -0.89}, "Al-rich": {"Os": -0.89, "Al": 0.0}}}, "values": {"migration barrier, eV": {"r²SCAN": 4.08, "PBEsol": 3.86, "RPBE": 3.6, "optB86b-vdW": 3.59}, "vacancy's formation energy, eV": {"against pure Al": {"r²SCAN": 3.09, "PBEsol": 3.01, "RPBE": 2.78, "optB86b-vdW": 2.98}, "Os-rich": {"r²SCAN": 2.2, "PBEsol": 2.31, "RPBE": 2.06, "optB86b-vdW": 2.25}, "Al-rich": {"r²SCAN": 3.09, "PBEsol": 3.01, "RPBE": 2.78, "optB86b-vdW": 2.98}}, "activation energy with equilibrium vacancies, eV": {"Os-rich": {"r²SCAN": 6.07, "PBEsol": 5.99, "RPBE": 5.46, "optB86b-vdW": 5.65}, "Al-rich": {"r²SCAN": 6.96, "PBEsol": 6.69, "RPBE": 6.18, "optB86b-vdW": 6.39}}, "the lone vacancy": "It rebuilds itself, which gains 1.41 eV in r²SCAN with the quicker settings. Empty or shared site: Os. An atom of Os stands on a site of Al.", "binding energy of the lowest pair, eV": {"r²SCAN": 0.21, "PBEsol": 0.18, "RPBE": 0.2, "optB86b-vdW": 0.19}, "activation energy at a fixed concentration of vacancies, eV": {"r²SCAN": 3.87, "PBEsol": 3.68, "RPBE": 3.4, "optB86b-vdW": 3.41}, "the path's highest hop that moves the guest": {"in which": "the guest moves 2.97 Å", "its top over the lowest pair, eV": {"r²SCAN": 3.5, "PBEsol": 3.36, "RPBE": 3.07, "optB86b-vdW": 3.09}}, "directions": "That barrier is for travel in all three dimensions.", "agreement": "r²SCAN, PBEsol, RPBE and optB86b-vdW put the migration barrier from 3.59 to 4.08 eV, a spread of 12% of r²SCAN's value."}, "rates": {"about": "Each is log₁₀ of a rate in s⁻¹, as ν exp(−E/kT) with that functional's energy. ν is 7 THz, the frequency in a sine-shaped well of the limiting hop's r²SCAN height, length and mass. That leaves out the entropy and the number of equivalent hops, which can add two or more decades, and an error of 0.1 eV is 0.75 decades at 400 °C.", "one pair's passages over the highest saddle": {"100 °C": {"r²SCAN": -42.2, "PBEsol": -39.3, "RPBE": -35.8, "optB86b-vdW": -35.7}, "400 °C": {"r²SCAN": -17.7, "PBEsol": -16.1, "RPBE": -14.1, "optB86b-vdW": -14.1}, "800 °C": {"r²SCAN": -6.3, "PBEsol": -5.3, "RPBE": -4.1, "optB86b-vdW": -4.0}}}, "the lowest form, in r²SCAN": {"form": "The guest is on a site of Al, 0.09 Å from its centre. Empty or shared site: Os (2.5 Å from the guest). An atom of Os (4.8 Å from the guest) stands on a site of Al.", "guest's nearest atoms' distances, Å": {"Os": [2.58, 2.58, 2.59, 2.6, 2.6, 2.6, 2.66], "Al": [2.94, 2.95, 2.95, 3.07, 3.07, 3.08]}, "guest's Bader charge, e": 0.54, "guest's Bader volume, Å³": 11.7, "guest's moment, μB": 0.0, "relaxation volume, Å³": -0.6, "atoms around the guest (x y z from it, Å)": "Os -1.59 -1.44 1.43; Os 1.44 1.59 1.43; Os 1.44 -1.44 -1.60; Os -1.53 1.53 1.43; Os -1.53 -1.44 -1.53; Os 1.44 1.53 -1.53; Os -1.54 1.54 -1.54; Al -0.06 0.06 2.93; Al 2.95 0.06 -0.06; Al -0.05 -2.95 -0.06; Al -3.07 0.06 -0.07; Al -0.06 3.07 -0.07; Al -0.07 0.07 -3.07"}, "the highest saddle, in r²SCAN": {"on a hop in which": "an atom of Al moves 3.08 Å", "that atom's nearest atoms' distances, Å": {"Os": [2.36, 2.36, 2.37, 2.37]}, "guest's nearest atoms' distances, Å": {"Os": [2.57, 2.57, 2.59, 2.59, 2.6, 2.6, 2.61, 2.61], "Al": [2.98, 3.0, 3.02, 3.06, 3.07]}, "guest's Bader charge, e": 0.62, "guest's Bader volume, Å³": 10.2, "guest's moment, μB": 0.0, "relaxation volume, Å³": 1.6, "atoms around the guest (x y z from it, Å)": "Os 1.41 -1.60 -1.42; Os -1.42 -1.60 -1.42; Os 1.53 1.48 1.47; Os -1.53 1.48 1.47; Os 1.47 1.50 -1.53; Os -1.48 1.50 -1.53; Os 1.67 -1.34 1.49; Os -1.68 -1.33 1.48; Al 0.00 0.03 2.98; Al 0.00 3.00 -0.01; Al 0.00 -0.05 -3.02; Al 3.06 0.03 -0.11; Al -3.07 0.04 -0.11; Al 0.00 -3.01 1.47"}, "path": {"about": "Energies here are r²SCAN's with the quicker settings, over form A, which is the lowest with the final ones. These hops can be repeated without end, and each round advances the guest by 2.12 Å along [1 0 1] on average.", "forms": {"A": {"energy, eV": 0.0, "form": "The guest is on a site of Al, 0.09 Å from its centre. Empty or shared site: Os (2.5 Å from the guest). An atom of Os (4.8 Å from the guest) stands on a site of Al."}, "B": {"energy, eV": 0.02, "form": "The guest is on a site of Al, 0.07 Å from its centre. Empty or shared site: Os (2.5 Å from the guest). An atom of Os (4.0 Å from the guest) stands on a site of Al."}, "C": {"energy, eV": 1.6, "form": "The guest is on a site of Al, 0.0 Å from its centre. Empty site: Al (4.2 Å from the guest)."}, "D": {"energy, eV": 1.53, "form": "The guest is on a site of Al, 0.01 Å from its centre. Empty site: Al (3.0 Å from the guest)."}}, "hops": [{"from": "B", "to": "C", "in which": "an atom of Os moves 2.19 Å", "top, eV": 2.29}, {"from": "C", "to": "D", "in which": "an atom of Al moves 3.08 Å", "top, eV": 4.13}, {"from": "D", "to": "D", "in which": "the guest moves 2.97 Å", "top, eV": 3.56}, {"from": "D", "to": "C", "in which": "an atom of Al moves 3.08 Å", "top, eV": 4.13}, {"from": "C", "to": "B", "in which": "an atom of Os moves 2.19 Å", "top, eV": 2.29}]}, "notes_on_the_results": {"doubts": ["A host atom's hop limits the path, and atoms can take wrong sites well under its top. Cycles with two host atoms on wrong sites weren't tried, so the barrier is an upper bound."]}, "run_times": ["r²SCAN relaxation of the perfect supercell, in our DFT code (108 atoms): 31 s on 16 vCPUs (AMD EPYC).", "r²SCAN single points at the full cutoff, on the fine mesh with a search for lower electronic states, and on the coarse mesh, in our DFT code, 7 runs (107 to 108 atoms): 37 to 57 s each on one H100.", "single points in PBEsol, RPBE, optB86b-vdW, in our DFT code, 4 runs (107 to 108 atoms): 12 to 25 s each on one H100.", "relaxations of a reference crystal or molecule in each functional, in our DFT code, 8 runs (1 to 8 atoms): 6 to 117 s each on 8 vCPUs (AMD EPYC, AMD EPYC 9755).", "a search for forms and paths with the learned potential PET-MAD-S 1.6, which only proposes structures (107 atoms): 1,592 s on 8 vCPUs (AMD EPYC).", "a stretch of the search for the lowest path, which is many r²SCAN relaxations and elastic bands, in our DFT code, 2 runs (107 atoms): 68 to 128 s each on one H100.", "a search for forms and paths with the learned potential PET-OMat-S 1.0, which only proposes structures (107 atoms): 791 s on 8 vCPUs (Intel Xeon).", "a search for single sites' forms with the learned potential PET-MAD-S 1.6, which only proposes structures, 2 runs (107 to 108 atoms): 63 to 162 s each on 4 vCPUs (AMD EPYC, Intel Xeon).", "r²SCAN relaxations of one site, in our DFT code, 2 runs (107 to 108 atoms): 40 to 82 s each on 8 vCPUs (AMD EPYC, AMD EPYC 9755)."]}